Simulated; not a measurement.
{"formula": "YAgSb2", "space_group": "P4/nmm", "property": "relaxed structure and formation energy", "method": {"name": "r²SCAN", "program": "dft", "known_error": "On compounds other than oxides and halides in our tests, it missed measured formation enthalpies by 0.06 eV per atom and volumes by 1.6% on average."}, "notes": ["A learned potential took the relaxation's first steps, and DFT finished it. No distortion of lower symmetry was looked for, except any that an order of spins or orbitals brings, so the crystal may be unstable against one.", "The values with spin–orbit coupling rest on a further run, with no atom moved. All the others leave it out.", "The hull is built from a list of measured and predicted phases of these elements, in the same method. Most of those were relaxed by a learned potential and then loosely by DFT, which in a few left the potential's cell as it was.", "In our tests the cohesive energies of 22 transition metals missed by 0.4 eV per atom on average, and a compound carries its elements' errors in proportion.", "The states at the Fermi level are averaged over about 0.1 eV.", "A label such as Sb1 counts that element's sites, in the structure's order.", "Our list of phases has no other structure of this formula, so none was compared."], "structure": {"origin_choice": 2, "cell": {"a": 4.289, "c": 10.706}, "sites": [["Y", "2c", 0.25, 0.25, 0.2676], ["Ag", "2a", 0.75, 0.25, 0], ["Sb", "2b", 0.75, 0.25, 0.5], ["Sb", "2c", 0.25, 0.25, 0.8197]], "relaxed_in": "r²SCAN", "before_relaxation": {"source": "a calculated one from the Materials Project", "space_group": "P4/nmm", "origin_choice": 2, "cell": {"a": 4.289, "c": 10.714}, "sites": [["Y", "2c", 0.25, 0.25, 0.2678], ["Ag", "2a", 0.75, 0.25, 0], ["Sb", "2b", 0.75, 0.25, 0.5], ["Sb", "2c", 0.25, 0.25, 0.8203]]}}, "values": {"formation_energy_eV_per_atom": -0.705, "energy_above_hull_meV_per_atom": 0, "cohesive_energy_eV_per_atom": 3.72, "band_gap_eV": 0.0, "states_at_fermi_level_per_eV_per_atom": 0.27, "unenhanced_sommerfeld_coefficient_mJ_per_K2_per_mol_of_atoms": 0.63, "density_g_per_cm3": 7.43, "volume_Å3_per_atom": 24.61, "magnetic_order": "none", "formation_energy_with_spin_orbit_eV_per_atom": -0.706, "band_gap_with_spin_orbit_eV": 0.0, "states_at_fermi_level_with_spin_orbit_per_eV_per_atom": 0.25, "dimensions_of_bonding": 3, "is_polar": false, "nearest_neighbours_Å": {"Ag–Sb": 2.89, "Sb–Sb": 3.03, "Y–Sb": 3.17}, "neighbours": {"Y": "8 Sb (4 at 3.17 and 4 at 3.28 Å) and 4 Ag at 3.58 Å [distorted cuboctahedron]", "Ag": "4 Sb at 2.89 Å, 4 Ag at 3.03 Å and 4 Y at 3.58 Å", "Sb1": "4 Sb at 3.03 Å and 4 Y at 3.28 Å", "Sb2": "4 Ag at 2.89 Å and 4 Y at 3.17 Å"}, "lowest_mixture_of_other_formulas": [{"formula": "YSb", "space_group": "Fm-3m", "share_of_atoms": 0.5, "formation_energy_eV_per_atom": -1.399, "structure_is_from": "the Materials Project"}, {"formula": "Ag", "share_of_atoms": 0.25}, {"formula": "Sb", "share_of_atoms": 0.25}], "energy_above_that_mixture_meV_per_atom": -5}, "notes_on_the_results": {"notes": ["The formation energy is relative to hcp Y (ferromagnetic in r²SCAN, unlike the real metal; the moments lower it by about 40 meV per atom), fcc Ag and rhombohedral Sb.", "The relaxed crystal is itself among the listed phases, one from the Materials Project, and the Materials Project or the COD lists a sample in its space group.", "No lower state came from starting with parallel spins.", "Its electrons could fill whole bands, but these overlap the next by at least 0.81 eV."]}, "run_times": {"relaxation_and_ground_state": ["r²SCAN single point, 5 runs (8 atoms): from 4 s (192 k-points, light settings) to 19 s (192 k-points, spin-polarised, light settings) on 4 vCPUs (AMD EPYC), summing to 58 s.", "r²SCAN relaxation (8 atoms, 196 k-points, 6 steps): 24 s on 4 vCPUs (AMD EPYC).", "r²SCAN single point with band energies (8 atoms, 256 k-points, bands at 130 k-points): 9 s on 16 vCPUs (Intel Xeon).", "r²SCAN single point with density of states (8 atoms, 147 k-points, 1,176-point k-mesh for the density of states): 11 s on 4 vCPUs (AMD EPYC).", "r²SCAN+SOC single point with density of states (8 atoms, 147 k-points, 1,176-point k-mesh for the density of states): 49 s on 16 vCPUs (AMD EPYC).", "Together these used 22 vCPU-minutes."]}}